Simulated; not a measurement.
{"formula": "PbVO2(SeO3)F", "space_group": "Pbca", "property": "the gap in a hybrid made for molecules, with unscreened exchange at long range", "method": {"name": "a long-range corrected hybrid, starting from the crystal as relaxed in r²SCAN", "program": "dft", "settings": {"hybrid": "CAM-B3LYP"}, "run_in": "CAM-B3LYP", "as_run": ["The DFT code calculated the crystal as relaxed in r²SCAN, with no atom moved, in CAM-B3LYP, which has 19% exact exchange at short range and 65% at long range, with parameters fitted to molecules."], "in_general": "CAM-B3LYP (Yanai et al., 2004) and LC-ωPBE (Vydrov and Scuseria, 2006) lack a crystal's screening. Spin–orbit coupling and zero-point motion are left out. Allowing for those, in our tests CAM-B3LYP's gaps were 1 to 3 eV too wide in semiconductors and main-group oxides, and LC-ωPBE's 4 to 5, reaching 5 and 7 with partly filled d shells. CAM-B3LYP was within about 1 eV in alkali halides and alkaline-earth fluorides. The DFT code gives the levels and the moments. Our own scripts find the band edges, taking levels between the k-mesh's points from a like hybrid of shorter range.", "caveats": ["Spin–orbit coupling, which is left out, may narrow this gap. In our tests on 186 insulators with lead, pooled over methods from PBE and r²SCAN to hybrids and G₀W₀, it took 0.3 eV off the gap in the median, and up to 1.4."]}, "notes": ["The DFT code calculated the crystal as relaxed in r²SCAN, with no atom moved, in CAM-B3LYP, which has 19% exact exchange at short range and 65% at long range, with parameters fitted to molecules."], "structure": {"cell": {"a": 8.159, "b": 12.974, "c": 9.848}, "sites": [["Pb", "8c", 0.1463, 0.1744, 0.2387], ["V", "8c", 0.0821, 0.5969, 0.9492], ["Se", "8c", 0.1733, 0.5884, 0.5517], ["O", "8c", 0.0463, 0.016, 0.3732], ["O", "8c", 0.1323, 0.6074, 0.3873], ["O", "8c", 0.139, 0.1515, 0.5669], ["O", "8c", 0.1766, 0.6676, 0.8386], ["O", "8c", 0.2313, 0.0409, 0.055], ["F", "8c", 0.0974, 0.7011, 0.0999]], "relaxed_in": "r²SCAN", "starting_structure": "a measured one from the Crystallography Open Database"}, "values": {"band_gap_by_CAM-B3LYP_in_eV": 7.09}, "notes_on_the_results": {"notes": ["Band gap (CAM-B3LYP): 7.09 eV, direct, at Γ. Spin–orbit coupling, which is left out, may narrow this gap. In our tests on 186 insulators with lead, pooled over methods from PBE and r²SCAN to hybrids and G₀W₀, it took 0.3 eV off the gap in the median, and up to 1.4. r²SCAN's own gap is 3.01 eV, and direct."]}, "run_times": {"this_calculation": ["CAM-B3LYP single point (72 atoms, 4 k-points): 2.9 min on 32 vCPUs (AMD EPYC).", "The DFT code, double-range-separated hybrid single point with band energies (72 atoms, 4 k-points, bands at 7 k-points): 7.5 min on 32 vCPUs (AMD EPYC).", "Together these used 5.5 vCPU-hours."]}}